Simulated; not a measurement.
{"material": "amorphous Al₅₃Si₂₈Li₁₁Sr₈ oxide", "nominal_atomic_percent": {"Al": 21.29, "Li": 4.42, "O": 59.84, "Si": 11.24, "Sr": 3.21}, "how_its_cells_were_made": "The learned potential PET-MAD-S 1.6 cooled 6 melts of about 101 atoms (starting temperature 3500 to 4200 K) at 96 to 120 K/ps, with its pressure corrected to DFT's, to 45% of their starting temperature, and then to 300 K in a few ps. VASP, in r²SCAN+rVV10 without spin, then relaxed each glass's atoms and volume at 0 K. Springs kept the hot anions from pairing. So fast a quench leaves more disorder than a real glass has, and the composition may really crystallise or unmix.", "cell": "Number 1 of 6. One cell's values scatter about the glass's.", "atoms_in_the_cell": {"Al": 21, "Li": 5, "O": 59, "Si": 11, "Sr": 3}, "structure": {"method": "A learned potential's quench, last relaxed in r²SCAN+rVV10 by our DFT code.", "cubic_cell_side_angstrom": 10.841, "positions_angstrom": {"Al": [[8.35, 7.09, 7.09], [10.7, 5.11, 10.84], [4.32, 6.64, 10.81], [10.42, 5.15, 5.05], [9.86, 1.29, 0.58], [8.94, 8.39, 9.95], [3.27, 1.88, 3.09], [5.38, 0.05, 10.29], [1.87, 0.17, 0.85], [10.47, 5.93, 8.14], [8.47, 7.91, 3.83], [5.46, 1.01, 5.03], [6.11, 8.22, 9.14], [7.78, 0.66, 5.92], [1.69, 9.77, 3.16], [6.44, 8.57, 1.28], [4.73, 2.65, 9.47], [5.69, 5.4, 8.09], [3.09, 9.4, 9.32], [1.35, 9.2, 7.1], [6.55, 8.73, 5.99]], "Li": [[10.52, 6.66, 2.53], [4.55, 10.5, 2.35], [9.44, 2.56, 4.67], [2.46, 5.39, 6.89], [3.87, 6.91, 2.61]], "O": [[3.08, 10.59, 10.57], [3.13, 2.89, 1.72], [2.26, 2.11, 7.06], [6.47, 10.38, 5.49], [9.97, 8.59, 3.17], [6.77, 2.03, 5.55], [0.87, 10.62, 4.35], [6.1, 5.34, 4.64], [4.46, 5.52, 6.8], [5.8, 3.81, 8.75], [9.34, 9.93, 9.29], [4.95, 1.31, 3.38], [2.45, 8.24, 3.43], [9.64, 5.21, 1.37], [2.4, 2.55, 4.42], [1.33, 8.68, 8.83], [9.25, 10.74, 1.48], [0.96, 4.22, 6.06], [5.34, 6.59, 9.35], [3.05, 7.63, 10.04], [1.14, 4.02, 0.37], [0.74, 6.33, 4.25], [9.66, 8.22, 0.66], [10.13, 4.57, 9.22], [3.49, 5.33, 0.74], [4.86, 9.41, 9.26], [5.03, 7.51, 1.26], [7.23, 8.24, 10.49], [0.83, 9.69, 1.59], [10.81, 10.14, 6.69], [7.24, 5.74, 7.4], [5.27, 7.73, 5.47], [3.98, 0.62, 5.79], [9.88, 6.11, 6.52], [8.46, 0.92, 7.48], [0.64, 6.67, 10.68], [5.33, 1.76, 10.82], [2.71, 0.25, 2.45], [1.4, 6.13, 8.3], [9.35, 7.24, 8.66], [8.59, 4.13, 5.46], [10.34, 3.95, 3.62], [6.99, 8.36, 7.67], [3.16, 3.33, 9.89], [3.43, 6.18, 4.54], [9.14, 1.64, 9.84], [9.12, 0.43, 4.83], [7.74, 4.0, 2.96], [8.15, 8.11, 5.56], [0.71, 1.25, 0.25], [5.81, 10.21, 1.07], [2.67, 10.31, 7.7], [6.93, 0.14, 9.46], [0.1, 1.84, 5.74], [7.24, 8.43, 2.78], [1.94, 7.94, 6.05], [9.25, 2.57, 1.57], [4.4, 1.3, 8.38], [8.71, 6.14, 3.96]], "Si": [[2.06, 7.18, 4.62], [7.67, 4.9, 4.36], [9.32, 3.97, 2.36], [1.48, 2.73, 5.7], [10.63, 0.24, 5.41], [3.39, 0.89, 7.23], [4.88, 6.18, 5.38], [10.02, 9.34, 1.72], [2.75, 3.9, 0.54], [8.44, 0.37, 9.03], [1.57, 7.2, 9.51]], "Sr": [[0.87, 2.59, 9.11], [8.03, 3.42, 7.77], [6.86, 1.61, 1.8]]}}, "density": {"method": "The volume that VASP's r²SCAN+rVV10 gave after the learned potential's quench.", "known_error": "It was 4% from the measured density (root mean square) in 45 oxide glasses and dense films.", "g_per_cm3": 2.76}, "thermal_conductivity": {"method": "Calculated by the harmonic theory of Allen and Feldman, in r²SCAN+rVV10 without spin, by our plane-wave PAW DFT code. That relaxed the cell's atoms again at its volume, to 0.003 eV/Å, and found its force constants by perturbation theory, at 500 eV and Γ. They were interpolated to 4×4×4 wavevectors, with the long-ranged forces of the Born charges. A mode's diffusivity sums its couplings to the others by the heat flux, and we gave that sum's delta function a Gaussian's standard deviation of 1.4 meV, which is four spacings of the lower half of the modes. The modes have Bose–Einstein statistics, and the structure is frozen at every temperature. Anharmonicity, the long free paths of sound waves, any electrons' heat and a film's interfaces are left out.", "known_error": "It usually reads low, and it failed its check on films. For about 55 bulk oxide glasses at room temperature, it gave a median 0.8 of the measured value, and 0.65 to 1.1 for eight in ten. About a quarter of those were measured as diffusivities, which we multiplied by our own heat capacities. For 19 oxide and nitride films the median was 0.8 too, but that range was 0.5 to 1.6, and it predicted the changes between one laboratory's films no better than assuming none. In–Zn and In–Ga–Zn oxides read 0.45 to 0.75, and no oxide of Hf or Zr could be checked. Other temperatures are nearly unchecked, and the cold values can be much lower still, as Si₃N₄'s was at 100 K.", "at_300_k_w_per_m_k": 1.04, "along_x_y_and_z_at_300_k_w_per_m_k": [1.04, 0.982, 1.09], "by_temperature_w_per_m_k": {"100 K": 0.486, "150 K": 0.701, "200 K": 0.852, "250 K": 0.96, "300 K": 1.04, "400 K": 1.14, "500 K": 1.2, "600 K": 1.24}}, "dielectric_response": {"method": "Perturbation theory in r²SCAN+rVV10 by our DFT code, on a shifted 2×2×2 mesh, with the ions' part from the harmonic modes at Γ. One soft mode can dominate that part in a cell.", "known_error": "These weren't themselves checked against measurements. In 356 oxide cells both constants were a median 2% above those of a method in VASP, whose static constant erred by about 25% against measured oxides. That one was 1.6 to 1.8 times too high for five of nine films with much La or Zr, and only 0.4 to 0.6 of the four highest measured constants, those of Nb₂O₅, SrTa₂O₆, LaLuO₃ and a bismuth borate.", "electronic_dielectric_constant": 2.49, "static_dielectric_constant": 9.08, "mean_born_charges_e": {"Al": 2.62, "Li": 1.08, "O": -1.72, "Si": 3.08, "Sr": 2.43}}, "run_times": ["r²SCAN+rVV10 relaxation, perturbation theory with a field and Allen–Feldman sums in our DFT code (99 atoms): 557 s on 16 vCPUs (Intel Xeon)."]}